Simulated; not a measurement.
{"material": "PbHfO₃/LaSc₀.₂₅Y₀.₇₅O₃ on PbHfO₃(001)", "family": "junctions of perovskite oxides", "design": {"substrate": "PbHfO3", "face": "001", "first": "PbHfO3", "second": "LaSc0.25Y0.75O3"}, "junction": "PbHfO₃/LaSc₀.₂₅Y₀.₇₅O₃ on PbHfO₃(001)", "structure": "perovskite", "substrate": "PbHfO₃", "face": "(001)", "method": {"program": "dft", "version": "0.2.0 for most permittivities and relaxations of superlattices", "settings": "PAW at 520 eV. Each layer is relaxed in r²SCAN as a strained bulk crystal. Its band edges are those of a dielectric-dependent hybrid, which is PBE0 with its share of exact exchange set once to the inverse of the layer's electronic permittivity in r²SCAN. r²SCAN adds the shifts from a finer k-mesh and from spin–orbit coupling. The potentials at the atoms of an r²SCAN superlattice line up the two layers, whose middles are held while the interfaces relax, and the barriers are the mean of its two interfaces'."}, "check_against_measurements": {"summary": "The barrier for holes was compared with five measured junctions (Schafranek et al., 2011; Treske et al., 2015; Baniecki et al., 2017; Kim et al., 2019; Hoffmann et al., 2026), which are too few for a verdict. Two of the five are photoemission values that their authors think 0.3 and 0.4 eV too small, and two more junctions were left out since laboratories disagree. Its mean error was 0.58 eV in a value, more than the measured values' mean size of 0.34 eV, and 0.43 eV in a change between two junctions, which beats predicting no change (0.73 eV) only through one of the five. Two barriers calculated as 1.1 eV were measured as 0.16 and 0.30 eV, and one calculated as −0.54 eV as 0.15 eV. HSE06, which hadn't been chosen beforehand, did better on the same five, with 0.37 eV in a value and 0.16 eV in a change. The barrier for electrons did worse than predicting no change, with a mean error of 1.2 eV on six junctions, whose values were derived from valence offsets and gaps, or from tunnelling fits that their authors call underestimates (Kim et al., 2017 and 2019; Cho et al., 2021). Alloys and the gaps are unchecked.", "properties": {"barrier for holes": {"bar": "missed, with too few cases, an error in a change of 0.43 eV, against a bar of 0.35 and 0.73 for predicting no change, and an error in a value of 0.58 eV, against a bar of 0.17", "least_change_taken_as_resolved": "0.75 eV"}}, "failed": {"barrier for electrons": "an error in a change of 0.83 eV, against a bar of 0.13 and 0.27 for predicting no change"}}, "warnings": "An alloy is one small ordered cell, the interfaces are undoped, and the atoms don't vibrate. Whether a layer could be grown, or would relax its strain, separate or take another structure, is untested. Each bulk layer keeps a centre of inversion, so a ferroelectric is calculated unpolarised. The superlattice's free planes can polarise. In five junctions with a titanate, barring their moves in the plane changed the r²SCAN line-up by up to 0.05 eV. Relaxed in the DFT code's r²SCAN, eleven alloys' lattice constants lay from 0.1% below to 0.8% above the interpolated ones, so an alloy's strains can be out by that much. Two B cations in equal amounts are in rock-salt order, whose gap may be far from a random alloy's. The layers share an AO plane at one interface and a BO₂ plane at the other, and the barriers are the mean of the two. Those planes leave no charge even where the cations' valences differ, so any electron gas is left out.", "definitions": "The barrier for electrons is the second layer's conduction edge less the first's, and that for holes is the first's valence edge less the second's. Of the four methods, the last is the result, and the only one that the check against measurements speaks of. The substrate only sets the lattice in the plane. Strain is positive under tension, against a lattice that in an alloy is interpolated linearly between calculated ones.", "barriers_from_the_first_layer_into_the_second_eV": {"r²SCAN": {"electrons": 1.482, "holes": 0.174}, "HSE06": {"electrons": 1.99, "holes": 0.465}, "dielectric-dependent hybrid": {"electrons": 2.137, "holes": 0.724}, "that hybrid with spin–orbit coupling": {"electrons": 2.514, "holes": 0.709}}, "calculated_alignment": "straddling (type I)", "layers": [{"material": "PbHfO₃", "is_an_ordered_model_of_an_alloy": false, "strains_along_the_cell_vectors_in_the_plane_percent": [0.0, 0.0], "principal_strains_in_the_plane_percent": [0.0, 0.0], "strain_along_the_growth_percent": -0.1, "mean_bonds_A": {"Hf–O": 2.089}, "mean_B_O_B_angles_degrees": {"in the plane": 159.4, "across the plane": 159.1}, "electronic_permittivity_r2scan": 5.77, "share_of_exact_exchange": 0.173, "orbitals_of_the_edges_r2scan": {"valence": {"O 2p": 0.765, "Pb 6s": 0.226}, "conduction": {"O 2s": 0.151, "O 2p": 0.065, "Hf 5s": 0.009, "Hf 6s": 0.007, "Hf 5d": 0.074, "Pb 6p": 0.692}}, "gap_eV": {"r²SCAN": 3.124, "HSE06": 3.696, "dielectric-dependent hybrid": 3.843, "that hybrid with spin–orbit coupling": 3.484}, "structure_before_relaxing_A": {"symbols": ["O", "O", "O", "O", "O", "O", "O", "O", "O", "O", "O", "O", "Hf", "Hf", "Hf", "Hf", "Pb", "Pb", "Pb", "Pb"], "cell": [[5.814, 0.0, 0.0], [0.0, 5.814, 0.0], [0.0, 0.0, 8.222]], "positions": [[1.30815, 1.59885, -0.205556], [4.21515, 1.30815, 0.205556], [1.59885, 4.50585, -0.205556], [4.50585, 4.21515, 0.205556], [0.290692, 0.0, 2.0555], [2.616308, 2.907, 2.0555], [1.30815, 1.59885, 4.316556], [4.21515, 1.30815, 3.905444], [1.59885, 4.50585, 4.316556], [4.50585, 4.21515, 3.905444], [-0.290692, 0.0, 6.1665], [3.197692, 2.907, 6.1665], [0.0, 0.0, 0.0], [2.907, 2.907, 0.0], [0.0, 0.0, 4.111], [2.907, 2.907, 4.111], [2.907, 0.0, 2.0555], [0.0, 2.907, 2.0555], [2.907, 0.0, 6.1665], [0.0, 2.907, 6.1665]]}, "structure_after_relaxing_A": {"symbols": ["O", "O", "O", "O", "O", "O", "O", "O", "O", "O", "O", "O", "Hf", "Hf", "Hf", "Hf", "Pb", "Pb", "Pb", "Pb"], "cell": [[5.814, 0.0, 0.0], [0.0, 5.814, 0.0], [0.0, 0.0, 8.213996]], "positions": [[1.283316, 1.622323, 7.927614], [4.190316, 1.284677, 0.286381], [1.623684, 4.529323, 7.927614], [4.530684, 4.191677, 0.286381], [0.377226, 0.03562, 2.053499], [2.529774, 2.94262, 2.053499], [1.283316, 1.622323, 4.393379], [4.190316, 1.284677, 3.820616], [1.623684, 4.529323, 4.393379], [4.530684, 4.191677, 3.820616], [5.436774, -0.03562, 6.160497], [3.284226, 2.87138, 6.160497], [0.0, -0.0, 0.0], [2.907, 2.907, 0.0], [0.0, -0.0, 4.106998], [2.907, 2.907, 4.106998], [2.946276, -0.061024, 2.053499], [-0.039276, 2.845976, 2.053499], [2.867724, 0.061024, 6.160497], [0.039276, 2.968024, 6.160497]]}}, {"material": "LaSc₀.₂₅Y₀.₇₅O₃", "is_an_ordered_model_of_an_alloy": true, "strains_along_the_cell_vectors_in_the_plane_percent": [-2.02, -2.02], "principal_strains_in_the_plane_percent": [-2.02, -2.02], "strain_along_the_growth_percent": 2.56, "mean_bonds_A": {"Sc–O": 2.129, "Y–O": 2.241}, "mean_B_O_B_angles_degrees": {"in the plane": 141.3, "across the plane": 141.6}, "electronic_permittivity_r2scan": 4.35, "share_of_exact_exchange": 0.23, "orbitals_of_the_edges_r2scan": {"valence": {"O 2p": 0.933, "Y 4p": 0.009, "La 5p": 0.023, "La 5d": 0.016, "La 4f": 0.009}, "conduction": {"O 2p": 0.025, "Sc 3d": 0.276, "Y 4d": 0.239, "La 5d": 0.097, "La 4f": 0.359}}, "gap_eV": {"r²SCAN": 4.78, "HSE06": 6.15, "dielectric-dependent hybrid": 6.705, "that hybrid with spin–orbit coupling": 6.707}, "structure_before_relaxing_A": {"symbols": ["O", "O", "O", "O", "O", "O", "O", "O", "O", "O", "O", "O", "Sc", "Y", "Y", "Y", "La", "La", "La", "La"], "cell": [[5.814, 0.0, 0.0], [0.0, 5.814, 0.0], [0.0, 0.0, 8.494488]], "positions": [[1.30815, 1.59885, -0.212386], [4.21515, 1.30815, 0.212386], [1.59885, 4.50585, -0.212386], [4.50585, 4.21515, 0.212386], [0.290667, 0.0, 2.123622], [2.616333, 2.907, 2.123622], [1.30815, 1.59885, 4.45963], [4.21515, 1.30815, 4.034858], [1.59885, 4.50585, 4.45963], [4.50585, 4.21515, 4.034858], [-0.290667, 0.0, 6.370866], [3.197667, 2.907, 6.370866], [0.0, 0.0, 0.0], [2.907, 2.907, 0.0], [0.0, 0.0, 4.247244], [2.907, 2.907, 4.247244], [2.907, 0.0, 2.123622], [0.0, 2.907, 2.123622], [2.907, 0.0, 6.370866], [0.0, 2.907, 6.370866]]}, "structure_after_relaxing_A": {"symbols": ["O", "O", "O", "O", "O", "O", "O", "O", "O", "O", "O", "O", "Sc", "Y", "Y", "Y", "La", "La", "La", "La"], "cell": [[5.814, 0.0, 0.0], [0.0, 5.814, 0.0], [0.046607, -0.042814, 8.605506]], "positions": [[1.159214, 1.657913, 8.093109], [4.141752, 1.129436, 0.52141], [1.718855, 4.641751, 8.084096], [4.701394, 4.113273, 0.512397], [0.706021, 0.259378, 2.075149], [2.218982, 3.174952, 2.144256], [1.166542, 1.739271, 4.959119], [4.071391, 1.119708, 3.639574], [1.789216, 4.651478, 4.965932], [4.694065, 4.031916, 3.646387], [5.154587, -0.302192, 6.530357], [3.641625, 2.596234, 6.46125], [-0.0, -0.0, 0.0], [2.907, 2.907, -0.0], [0.023304, -0.021407, 4.302753], [2.930304, 2.885593, 4.302753], [3.024785, -0.261771, 2.083618], [-0.077605, 2.625991, 2.072231], [2.835823, 0.218957, 6.521888], [0.124213, 3.145196, 6.533275]]}}], "superlattice": {"thicknesses_A": {"LaSc₀.₂₅Y₀.₇₅O₃": 23.7, "PbHfO₃": 26.7}, "atoms_held": [1, 3, 6, 8, 11, 14, 17, 20, 23, 26, 29, 31, 34, 36, 39, 42, 45, 48, 51, 53, 56, 59, 63, 66, 70, 73, 76, 79, 82, 85, 89, 92, 95, 98, 102, 105, 108, 111, 115, 118], "structure_before_relaxing_A": {"symbols": ["O", "O", "O", "O", "O", "O", "O", "O", "O", "O", "O", "O", "O", "O", "O", "O", "O", "O", "O", "O", "O", "O", "O", "O", "O", "O", "O", "O", "O", "O", "O", "O", "O", "Sc", "Sc", "Sc", "Y", "Y", "Y", "Y", "Y", "Y", "Y", "Y", "La", "La", "La", "La", "La", "La", "La", "La", "La", "La", "La", "O", "O", "O", "O", "O", "O", "O", "O", "O", "O", "O", "O", "O", "O", "O", "O", "O", "O", "O", "O", "O", "O", "O", "O", "O", "O", "O", "O", "O", "O", "O", "O", "O", "O", "O", "O", "O", "O", "O", "Hf", "Hf", "Hf", "Hf", "Hf", "Hf", "Hf", "Hf", "Hf", "Hf", "Hf", "Hf", "Hf", "Pb", "Pb", "Pb", "Pb", "Pb", "Pb", "Pb", "Pb", "Pb", "Pb", "Pb", "Pb", "Pb"], "cell": [[5.814, 0.0, 0.0], [0.0, 5.814, 0.0], [0.128169, -0.117738, 50.360629]], "positions": [[1.240776, 1.582988, 49.848232], [1.159214, 1.657913, 8.093109], [1.205821, 1.615099, 16.698615], [4.188359, 1.086622, 9.126916], [4.234966, 1.043808, 17.732422], [1.800417, 4.566826, 49.839219], [1.718855, 4.641751, 8.084096], [1.765462, 4.598937, 16.689602], [4.748001, 4.070459, 9.117903], [4.794608, 4.027645, 17.723409], [0.706021, 0.259378, 2.075149], [0.752628, 0.216564, 10.680655], [0.799235, 0.17375, 19.286161], [2.218982, 3.174952, 2.144256], [2.265589, 3.132138, 10.749762], [2.312196, 3.089324, 19.355268], [1.166542, 1.739271, 4.959119], [1.213149, 1.696457, 13.564625], [1.259756, 1.653643, 22.170131], [4.071391, 1.119708, 3.639574], [4.117998, 1.076894, 12.24508], [4.164605, 1.03408, 20.850586], [1.789216, 4.651478, 4.965932], [1.835823, 4.608664, 13.571438], [1.88243, 4.56585, 22.176944], [4.694065, 4.031916, 3.646387], [4.740672, 3.989102, 12.251893], [4.787279, 3.946288, 20.857399], [5.154587, 5.511808, 6.530357], [5.201194, 5.468994, 15.135863], [3.641625, 2.596234, 6.46125], [3.688232, 2.55342, 15.066756], [3.734839, 2.510606, 23.672262], [-0.0, -0.0, 0.0], [0.046607, 5.771186, 8.605506], [0.093214, 5.728372, 17.211012], [2.953607, 2.864186, 8.605506], [3.000214, 2.821372, 17.211012], [0.023304, 5.792593, 4.302753], [0.069911, 5.749779, 12.908259], [0.116518, 5.706965, 21.513765], [2.930304, 2.885593, 4.302753], [2.976911, 2.842779, 12.908259], [3.023518, 2.799965, 21.513765], [3.024785, 5.552229, 2.083618], [3.071392, 5.509415, 10.689124], [3.117999, 5.466601, 19.29463], [5.736395, 2.625991, 2.072231], [5.783002, 2.583177, 10.677737], [5.829609, 2.540363, 19.283243], [2.835823, 0.218957, 6.521888], [2.88243, 0.176143, 15.127394], [0.124213, 3.145196, 6.533275], [0.17082, 3.102382, 15.138781], [0.217427, 3.059568, 23.744287], [1.411485, 1.504584, 25.432259], [1.411485, 1.504585, 33.646255], [1.411485, 1.504584, 41.860251], [4.318485, 1.166938, 26.005022], [4.318485, 1.166938, 34.219018], [4.318485, 1.166938, 42.433014], [4.190316, 1.284677, 0.286381], [1.751853, 4.411584, 25.432259], [1.751853, 4.411584, 33.646255], [1.751853, 4.411584, 41.860251], [4.658853, 4.073939, 26.005022], [4.658853, 4.073939, 34.219018], [4.658853, 4.073939, 42.433014], [4.530684, 4.191677, 0.286381], [0.505395, 5.731882, 27.77214], [0.505395, -0.082118, 35.986136], [0.505395, -0.082118, 44.200132], [2.657943, 2.824881, 27.77214], [2.657943, 2.824881, 35.986136], [2.657943, 2.824881, 44.200132], [1.411485, 1.504584, 30.11202], [1.411485, 1.504584, 38.326016], [1.411485, 1.504584, 46.540012], [4.318485, 1.166938, 29.539257], [4.318485, 1.166938, 37.753253], [4.318485, 1.166938, 45.967249], [1.751853, 4.411584, 30.11202], [1.751853, 4.411584, 38.326016], [1.751853, 4.411584, 46.540012], [4.658853, 4.073939, 29.539257], [4.658853, 4.073939, 37.753253], [4.658853, 4.073939, 45.967249], [5.564943, 5.660642, 23.665142], [5.564943, 5.660642, 31.879138], [5.564943, 5.660642, 40.093134], [5.564943, 5.660642, 48.30713], [3.412395, 2.753641, 31.879138], [3.412395, 2.753641, 40.093134], [3.412395, 2.753641, 48.30713], [0.128169, 5.696262, 25.718641], [0.128169, 5.696262, 33.932637], [0.128169, 5.696262, 42.146633], [3.035169, 2.789262, 25.718641], [3.035169, 2.789261, 33.932637], [3.035169, 2.789262, 42.146633], [2.907, 2.907, 0.0], [0.128169, 5.696262, 29.825639], [0.128169, 5.696262, 38.039635], [0.128169, 5.696262, 46.253631], [3.035169, 2.789262, 29.825639], [3.035169, 2.789262, 38.039635], [3.035169, 2.789262, 46.253631], [3.074445, 5.635238, 27.77214], [3.074445, 5.635238, 35.986136], [3.074445, 5.635238, 44.200132], [0.088893, 2.728237, 27.77214], [5.902893, 2.728237, 35.986136], [5.902893, 2.728237, 44.200132], [2.995893, 5.757286, 23.665142], [2.995893, -0.056714, 31.879138], [2.995893, -0.056714, 40.093134], [2.995893, -0.056714, 48.30713], [0.167445, 2.850285, 31.879138], [0.167445, 2.850285, 40.093134], [0.167445, 2.850285, 48.30713]]}, "structure_after_relaxing_A": {"symbols": ["O", "O", "O", "O", "O", "O", "O", "O", "O", "O", "O", "O", "O", "O", "O", "O", "O", "O", "O", "O", "O", "O", "O", "O", "O", "O", "O", "O", "O", "O", "O", "O", "O", "Sc", "Sc", "Sc", "Y", "Y", "Y", "Y", "Y", "Y", "Y", "Y", "La", "La", "La", "La", "La", "La", "La", "La", "La", "La", "La", "O", "O", "O", "O", "O", "O", "O", "O", "O", "O", "O", "O", "O", "O", "O", "O", "O", "O", "O", "O", "O", "O", "O", "O", "O", "O", "O", "O", "O", "O", "O", "O", "O", "O", "O", "O", "O", "O", "O", "Hf", "Hf", "Hf", "Hf", "Hf", "Hf", "Hf", "Hf", "Hf", "Hf", "Hf", "Hf", "Hf", "Pb", "Pb", "Pb", "Pb", "Pb", "Pb", "Pb", "Pb", "Pb", "Pb", "Pb", "Pb", "Pb"], "cell": [[5.814, 0.0, 0.0], [0.0, 5.814, 0.0], [0.128169, -0.117738, 50.360629]], "positions": [[1.337296, 1.636876, 50.202794], [1.159214, 1.657913, 8.093109], [1.206833, 1.60665, 16.681573], [4.188359, 1.086622, 9.126916], [4.224001, 1.03401, 17.713046], [1.903192, 4.545846, 50.200696], [1.718855, 4.641751, 8.084096], [1.763388, 4.595042, 16.685634], [4.748001, 4.070459, 9.117903], [4.785604, 4.025528, 17.731186], [0.643615, 0.221006, 2.112088], [0.752628, 0.216564, 10.680655], [0.777381, 0.160517, 19.263789], [2.313568, 3.112146, 2.07871], [2.265589, 3.132138, 10.749762], [2.30236, 3.079434, 19.342584], [1.163311, 1.753627, 4.939942], [1.213149, 1.696457, 13.564625], [0.998666, 1.855974, 21.90902], [4.066418, 1.127032, 3.618835], [4.117998, 1.076894, 12.24508], [4.131141, 1.04663, 20.789455], [1.795702, 4.662973, 4.932972], [1.835823, 4.608664, 13.571438], [1.825983, 4.552946, 22.071381], [4.706924, 4.024789, 3.642232], [4.740672, 3.989102, 12.251893], [4.703409, 3.977122, 20.89024], [5.148977, 5.510491, 6.531878], [5.201194, 5.468994, 15.135863], [3.640987, 2.594112, 6.451401], [3.688232, 2.55342, 15.066756], [3.607919, 2.892077, 23.726198], [0.059588, -0.051648, 0.058279], [0.046607, 5.771186, 8.605506], [0.083387, 5.730142, 17.203696], [2.953607, 2.864186, 8.605506], [2.996531, 2.810704, 17.206636], [-0.000475, 5.799882, 4.31205], [0.069911, 5.749779, 12.908259], [0.096461, 5.729136, 21.441619], [2.946067, 2.890861, 4.296151], [2.976911, 2.842779, 12.908259], [2.973015, 2.74515, 21.492868], [2.991159, 5.58522, 2.040614], [3.071392, 5.509415, 10.689124], [3.099037, 5.440522, 19.265104], [5.747231, 2.644796, 2.048409], [5.783002, 2.583177, 10.677737], [5.81563, 2.550373, 19.321549], [2.826803, 0.218864, 6.516984], [2.88243, 0.176143, 15.127394], [0.125951, 3.144128, 6.529682], [0.17082, 3.102382, 15.138781], [0.190936, 3.073716, 23.647002], [1.362437, 1.600594, 25.370159], [1.411485, 1.504585, 33.646255], [1.399811, 1.530347, 41.874749], [4.340594, 1.223784, 26.060931], [4.318485, 1.166938, 34.219018], [4.343913, 1.200334, 42.428201], [4.183024, 1.324238, 0.50021], [1.718071, 4.409974, 25.354941], [1.751853, 4.411584, 33.646255], [1.76812, 4.438677, 41.875705], [4.666499, 4.109662, 26.059867], [4.658853, 4.073939, 34.219018], [4.636454, 4.106274, 42.423147], [4.534633, 4.190176, 0.515674], [0.539577, 5.625132, 27.775381], [0.505395, -0.082118, 35.986136], [0.503229, 0.004966, 44.209815], [2.676158, 2.947735, 27.776007], [2.657943, 2.824881, 35.986136], [2.671953, 2.909965, 44.208762], [1.445204, 1.4998, 30.111832], [1.411485, 1.504584, 38.326016], [1.426288, 1.523847, 46.489834], [4.349216, 1.206751, 29.559609], [4.318485, 1.166938, 37.753253], [4.416499, 1.274015, 45.989165], [1.751597, 4.418822, 30.124185], [1.751853, 4.411584, 38.326016], [1.767257, 4.438238, 46.495412], [4.639441, 4.123146, 29.533434], [4.658853, 4.073939, 37.753253], [4.578726, 4.172915, 45.998739], [5.475436, 5.513589, 23.73238], [5.583865, 5.613817, 31.877952], [5.564943, 5.660642, 40.093134], [5.672682, 5.878123, 48.338535], [3.423099, 2.84209, 31.88187], [3.412395, 2.753641, 40.093134], [3.319795, 2.926497, 48.351726], [0.110783, 5.787425, 25.726588], [0.128169, 5.696262, 33.932637], [0.120633, 5.683826, 42.151086], [3.060141, 2.790281, 25.71542], [3.035169, 2.789261, 33.932637], [3.046554, 2.779097, 42.147177], [2.887556, 2.880521, 0.041164], [0.137777, 5.741266, 29.827961], [0.128169, 5.696262, 38.039635], [0.123899, 5.642793, 46.278819], [3.037167, 2.780958, 29.832833], [3.035169, 2.789262, 38.039635], [3.048056, 2.748671, 46.256119], [3.076795, 5.551711, 27.825776], [3.074445, 5.635238, 35.986136], [3.046111, 5.490256, 44.216622], [0.079311, 2.90472, 27.786771], [5.902893, 2.728237, 35.986136], [5.926969, 2.566566, 44.21982], [2.966111, 5.664824, 23.659261], [2.989667, -0.127037, 31.885453], [2.995893, -0.056714, 40.093134], [2.986467, -0.344349, 48.312173], [0.157896, 2.902659, 31.894451], [0.167445, 2.850285, 40.093134], [0.172186, 2.482635, 48.316223]]}}, "run_times": ["r²SCAN relaxation of a strained layer in the DFT code, 4 runs (20 atoms): 68 to 100 s each on 16 vCPUs (AMD EPYC).", "r²SCAN bands and permittivity of a strained layer in the DFT code, 2 runs (20 atoms): 128 to 160 s each on 16 vCPUs (Intel Xeon).", "r²SCAN, HSE06, dielectric-dependent hybrid and spin–orbit levels of a strained layer in the DFT code, 2 runs (20 atoms): 195 to 404 s each on 16 vCPUs (AMD EPYC, Intel Xeon).", "r²SCAN relaxation of the superlattice (120 atoms): 424 s on 16 vCPUs (AMD EPYC)."]}